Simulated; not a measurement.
{"material": "P4₂/mnm IrO₂(110) on P6/mmm TaB₂(10-12)", "family": "joints between two conductors", "design": {"substrate": "TaB2", "film": "IrO2", "fit": 1}, "method": "One abrupt interface between two stoichiometric slabs in vacuum, at 0 K, with the film strained to the substrate. Indices are on the axes of each space group's standard setting. Each crystal was relaxed beforehand in r²SCAN+rVV10 in VASP. The learned potential PET-MAD ranked its faces and endings, and with D3 chose the arrangement, and but for magnetic metals and some other magnets set the film's thinning and inner displacements and each slab's far face, which DFT holds as they are. r²SCAN+rVV10 in our DFT code (PAW, 480 eV, dipole correction) relaxed up to 6 Å on each side of the interface, and the same atoms of each slab alone, for up to three pairs of endings. The values are those of the pair with the highest work of separation less the cost of its two cuts, which is the potential's less what the bare slabs gain in DFT.", "check_against_measurements": {"summary": "The works were compared with published values for 30 pairs. The 6 pairs of solid elements, whose values rest on estimated surface energies, were 0.27 J/m² off (root mean square), but the 24 of a metal on a carbide, nitride or boride, mostly measured as liquid drops and then raised by 28% (the median by which the solid metals' calculated surface energies exceed their liquids' measured surface tensions), were 1.3 J/m² too high on average, and their differences hardly beat predicting none (1.15 against 1.26 J/m²). The work functions of 41 faces, nearly all of elements, were 0.31 eV off, and 0.11 eV too low on average. Works between other compounds, and the distance, are unchecked. About a fifth of the library was added after this comparison: most of its magnets, ordered alloys and semimetals, every crystal of over 24 atoms, and those with Pr, Nd or a noble gas.", "properties": {"work of separation": {"bar": "missed, with an error in a change of 1.18 J/m², against a bar of 0.45 and 1.44 for predicting no change", "least_change_taken_as_resolved": "1.45 J/m²"}, "contact potential": {"bar": "missed, with an error in a change of 0.41 eV, against a bar of 0.30 and 0.82 for predicting no change", "least_change_taken_as_resolved": "0.45 eV"}}}, "warnings": ["Nothing tests how far the two crystals would react in time, or whether this interface could be grown. Other faces, endings or oxygen contents can give very different values."], "substrate": {"formula": "TaB2", "space_group": "P6/mmm", "lattice_lengths_A": [3.082, 3.082, 3.31], "face": "(10-12)", "cells_in_the_ending": 1, "outer_planes_before_relaxing": "Ta, B at 0.5 Å, B at 0.9 Å, Ta at 1.4 Å", "on_the_relaxed_bare_face": "each element's outermost atom lies at a depth of 0.0 Å for Ta and 0.0 Å for B", "bare_work_function_eV": 4.14}, "film": {"formula": "IrO2", "space_group": "P4_2/mnm", "lattice_lengths_A": [4.47, 4.47, 3.159], "face": "(110)", "cells_in_the_ending": 1, "outer_planes_before_relaxing": "O, Ir₂O₂ at 1.2 Å, O at 2.4 Å", "on_the_relaxed_bare_face": "each element's outermost atom lies at a depth of 0.0 Å for O and 1.2 Å for Ir", "note": "The lattice lengths are the unstrained crystal's, and the bare levels the strained film's.", "bare_work_function_eV": 5.99}, "fit": "1 cell of IrO₂(110) on 1 of TaB₂(10-12), with [001] along [1-210], in 19.4 Å² and 48 atoms; the film is strained by −0.6% and −2.4% in the plane and +1.1% along its normal", "values": {"work_of_separation_J_per_m2": 4.71, "shortest_distance_across_A": 2.05, "contact_potential_eV": 1.86}, "standard_errors": {}, "definitions": {"work_of_separation_J_per_m2": "The energy to part the interface into two relaxed slabs, with the film still strained.", "shortest_distance_across_A": "The shortest distance between an atom of the substrate and one of the film.", "contact_potential_eV": "The film's work function less the substrate's, on the bare faces that join."}, "search": ["the learned potential PET-MAD, with D3's dispersion, relaxed 32 placings of 2 pairs of endings, and has a work of separation of 4.64 J/m² for this one", "TaB₂ ends, before relaxing and in one cell of its face, in Ta, B at 0.5 Å, B at 0.9 Å, Ta at 1.4 Å", "IrO₂ ends, before relaxing and in one cell of its face, in O, Ir₂O₂ at 1.2 Å, O at 2.4 Å"], "other_endings": ["in the same DFT with TaB₂ ending in B, B at 0.5 Å, Ta at 0.9 Å, B at 1.4 Å, which ranks 1.56 J/m² behind: contact potential +1.00 eV and work of separation 3.22 J/m², with a bare work function of 4.99 eV for TaB₂ and O–Ta nearest across (its joined cell's furthest atom, of Ir, moved 0.23 Å)"], "bonding": "shortest distance across 2.05 Å (O–Ta, the film's atom first); contacts within 1.17 times their covalent radii and 0.7 Å of both atoms' shortest: O–Ta 20.7 per nm² at 2.05–2.29 Å, Ir–B 5.2 per nm² at 2.10 Å", "structure": {"cell_A": [[3.082, 0.0, 0.0], [0.0, 6.281, 0.0], [0.0, 0.0, 38.4]], "symbols": "B B Ta B B Ta B B Ta B B Ta B B Ta B B Ta B B Ta B B Ta O Ir Ir O O O O Ir Ir O O O O Ir Ir O O O O Ir Ir O O O", "substrate_atoms": 24, "positions_from_the_learned_potential_A": [[0.0, 4.45, 7.44], [1.54, 5.24, 7.7], [1.54, 2.97, 8.27], [1.54, 0.52, 8.5], [0.0, 1.27, 8.95], [0.0, 5.21, 9.63], [0.0, 2.79, 10.06], [1.54, 3.58, 10.52], [1.54, 1.2, 10.95], [1.54, 5.12, 11.45], [0.0, 5.88, 11.91], [3.08, 3.49, 12.37], [3.08, 1.11, 12.82], [1.54, 1.87, 13.29], [1.54, 5.76, 13.77], [1.54, 3.38, 14.26], [3.08, 4.15, 14.73], [3.08, 1.76, 15.12], [3.08, 5.67, 15.68], [1.54, 0.16, 16.08], [1.54, 4.06, 16.61], [1.54, 2.17, 18.09], [3.08, 2.5, 17.38], [3.08, 0.29, 17.9], [1.53, 1.41, 30.96], [1.53, 4.55, 29.69], [3.08, 1.41, 29.78], [3.08, 5.76, 29.83], [3.08, 3.34, 29.81], [1.53, 1.4, 28.5], [1.53, 4.51, 27.77], [1.54, 1.39, 26.55], [3.08, 4.53, 26.55], [3.08, 2.61, 26.55], [3.08, 0.17, 26.56], [1.54, 4.53, 25.31], [1.54, 1.4, 24.59], [1.54, 4.53, 23.34], [3.08, 1.39, 23.35], [3.08, 5.75, 23.35], [3.08, 3.31, 23.34], [1.53, 1.35, 22.12], [1.54, 4.57, 21.36], [1.54, 1.53, 20.07], [3.08, 4.61, 20.14], [3.08, 2.69, 20.38], [3.08, 0.28, 19.97], [1.54, 4.96, 18.57]], "relaxed_positions_A": [[0.0, 4.45, 7.44], [1.54, 5.24, 7.7], [1.54, 2.97, 8.27], [1.54, 0.52, 8.5], [0.0, 1.27, 8.95], [0.0, 5.21, 9.63], [0.0, 2.79, 10.06], [1.54, 3.58, 10.52], [1.54, 1.2, 10.95], [1.54, 5.12, 11.45], [0.0, 5.88, 11.91], [3.08, 3.49, 12.37], [3.08, 1.12, 12.82], [1.54, 1.87, 13.31], [1.54, 5.77, 13.76], [1.54, 3.4, 14.26], [3.08, 4.17, 14.73], [3.08, 1.79, 15.12], [3.08, 5.7, 15.68], [1.54, 0.19, 16.09], [1.54, 4.06, 16.59], [1.54, 2.19, 18.07], [3.08, 2.52, 17.37], [3.08, 0.29, 17.9], [1.54, 1.43, 30.97], [1.54, 4.57, 29.7], [3.08, 1.42, 29.79], [3.08, 5.77, 29.84], [3.08, 3.36, 29.82], [1.54, 1.41, 28.51], [1.54, 4.53, 27.78], [1.54, 1.4, 26.56], [3.08, 4.54, 26.56], [3.08, 2.62, 26.56], [3.08, 0.19, 26.57], [1.54, 4.55, 25.31], [1.54, 1.41, 24.6], [1.54, 4.55, 23.36], [3.08, 1.41, 23.35], [3.08, 5.76, 23.37], [3.08, 3.33, 23.35], [1.54, 1.32, 22.12], [1.54, 4.62, 21.39], [1.54, 1.55, 20.07], [3.08, 4.61, 20.16], [3.08, 2.7, 20.43], [3.08, 0.29, 19.95], [1.54, 5.01, 18.54]], "largest_force_eV_per_A": 0.039}, "run_times": ["structure search with the learned potential PET-MAD and D3 (48 atoms): 178 s on 16 vCPUs (AMD EPYC).", "r²SCAN+rVV10 relaxation of a slab in our DFT code, 5 runs (24 to 48 atoms): 32 to 114 s each on 16 vCPUs (AMD EPYC, Intel Xeon).", "r²SCAN+rVV10 single point of a slab in our DFT code, 5 runs (24 to 48 atoms): 12 to 100 s each on 16 vCPUs (AMD EPYC, Intel Xeon)."]}